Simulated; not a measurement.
{"material": "amorphous Si₅₆Ca₃₂Y₁₂ oxide", "nominal_atomic_percent": {"Ca": 12.21, "O": 61.83, "Si": 21.37, "Y": 4.58}, "how_its_cells_were_made": "The learned potential PET-MAD-S 1.6 cooled 6 melts of about 98 atoms (starting temperature 3500 to 4200 K) at 77 to 92 K/ps, with its pressure corrected to DFT's, to 45% of their starting temperature, and then to 300 K in a few ps. VASP, in r²SCAN+rVV10 without spin, then relaxed each glass's atoms and volume at 0 K. Springs kept the hot anions from pairing. So fast a quench leaves more disorder than a real glass has, and the composition may really crystallise or unmix.", "cell": "Number 3 of 6. One cell's values scatter about the glass's.", "atoms_in_the_cell": {"Ca": 12, "O": 63, "Si": 21, "Y": 6}, "structure": {"method": "A learned potential's quench, last relaxed in r²SCAN+rVV10 by our DFT code.", "cubic_cell_side_angstrom": 11.174, "positions_angstrom": {"Ca": [[0.65, 10.85, 10.69], [0.54, 1.89, 7.42], [8.43, 9.33, 1.61], [10.41, 4.02, 3.16], [1.71, 2.51, 1.29], [7.32, 8.96, 7.83], [1.98, 4.31, 9.33], [3.84, 7.64, 0.71], [6.85, 6.76, 2.88], [3.34, 11.06, 6.82], [7.55, 1.65, 2.02], [9.3, 10.39, 5.23]], "O": [[8.07, 4.74, 2.71], [4.0, 8.22, 9.72], [4.13, 4.88, 2.15], [2.8, 6.23, 3.97], [3.24, 3.75, 11.16], [8.8, 2.55, 0.35], [6.87, 10.92, 1.08], [1.86, 6.1, 6.42], [4.41, 10.04, 0.31], [0.08, 4.16, 7.84], [8.31, 7.01, 1.03], [0.38, 11.08, 3.87], [8.69, 3.72, 7.17], [2.07, 6.47, 1.51], [1.54, 4.19, 2.82], [6.66, 5.06, 4.91], [5.93, 10.14, 9.39], [4.33, 6.59, 6.08], [10.11, 4.76, 0.86], [2.97, 8.85, 2.5], [9.23, 4.14, 9.66], [10.39, 6.51, 2.66], [6.33, 2.83, 3.51], [1.6, 8.73, 0.01], [2.41, 0.94, 11.09], [10.84, 1.84, 2.2], [5.85, 3.33, 0.72], [5.15, 5.68, 10.95], [4.95, 0.83, 5.22], [2.58, 1.43, 3.21], [7.2, 10.57, 6.13], [6.25, 4.5, 8.72], [10.79, 8.89, 9.55], [8.72, 3.21, 4.6], [1.82, 1.19, 5.75], [11.08, 8.17, 4.47], [4.84, 8.56, 4.35], [2.81, 10.33, 4.59], [10.78, 7.24, 0.33], [0.27, 2.95, 10.63], [8.55, 8.21, 3.62], [6.69, 7.71, 6.06], [3.36, 10.75, 9.16], [5.41, 0.68, 7.59], [1.16, 8.79, 7.39], [9.76, 1.38, 6.22], [6.22, 6.97, 8.63], [1.19, 6.72, 9.31], [4.42, 8.99, 6.94], [3.51, 4.12, 5.43], [0.19, 11.1, 8.42], [9.77, 9.12, 7.15], [7.44, 1.2, 9.25], [3.82, 5.61, 8.73], [4.85, 10.66, 2.79], [2.58, 2.06, 8.61], [10.8, 10.26, 1.53], [9.32, 6.09, 7.87], [9.59, 6.15, 5.15], [5.97, 8.5, 1.67], [4.91, 1.44, 9.98], [7.09, 2.04, 6.18], [9.0, 0.09, 3.1]], "Si": [[4.59, 4.32, 0.62], [10.53, 0.32, 2.62], [5.13, 8.03, 5.85], [0.59, 7.8, 10.32], [3.25, 1.19, 9.77], [9.75, 4.55, 8.15], [5.59, 10.06, 1.46], [10.0, 3.47, 11.0], [11.06, 9.58, 8.05], [9.71, 6.32, 1.14], [4.4, 9.73, 9.9], [3.87, 9.62, 3.57], [6.0, 0.59, 9.09], [5.34, 5.76, 9.27], [8.64, 2.48, 6.08], [7.37, 4.0, 3.93], [6.23, 0.67, 6.16], [3.1, 5.65, 5.47], [1.85, 0.51, 4.31], [2.56, 5.39, 2.59], [9.79, 7.28, 4.02]], "Y": [[4.25, 2.58, 4.16], [0.94, 8.3, 2.22], [2.97, 7.47, 7.94], [7.2, 5.7, 6.91], [7.12, 3.11, 10.15], [11.03, 7.0, 6.62]]}}, "density": {"method": "The volume that VASP's r²SCAN+rVV10 gave after the learned potential's quench.", "known_error": "It was 4% from the measured density (root mean square) in 45 oxide glasses and dense films.", "g_per_cm3": 3.11}, "thermal_conductivity": {"method": "Calculated by the harmonic theory of Allen and Feldman, in r²SCAN+rVV10 without spin, by our plane-wave PAW DFT code. That relaxed the cell's atoms again at its volume, to 0.003 eV/Å, and found its force constants by perturbation theory, at 500 eV and Γ. They were interpolated to 4×4×4 wavevectors, with the long-ranged forces of the Born charges. A mode's diffusivity sums its couplings to the others by the heat flux, and we gave that sum's delta function a Gaussian's standard deviation of 1.2 meV, which is four spacings of the lower half of the modes. The modes have Bose–Einstein statistics, and the structure is frozen at every temperature. Anharmonicity, the long free paths of sound waves, any electrons' heat and a film's interfaces are left out.", "known_error": "It usually reads low, and it failed its check on films. For about 55 bulk oxide glasses at room temperature, it gave a median 0.8 of the measured value, and 0.65 to 1.1 for eight in ten. About a quarter of those were measured as diffusivities, which we multiplied by our own heat capacities. For 19 oxide and nitride films the median was 0.8 too, but that range was 0.5 to 1.6, and it predicted the changes between one laboratory's films no better than assuming none. In–Zn and In–Ga–Zn oxides read 0.45 to 0.75, and no oxide of Hf or Zr could be checked. Other temperatures are nearly unchecked, and the cold values can be much lower still, as Si₃N₄'s was at 100 K.", "cautions": ["Some of these results are doubtful; see the notes after them."], "at_300_k_w_per_m_k": 0.724, "along_x_y_and_z_at_300_k_w_per_m_k": [0.65, 0.678, 0.845], "by_temperature_w_per_m_k": {"100 K": 0.406, "150 K": 0.539, "200 K": 0.624, "250 K": 0.682, "300 K": 0.724, "400 K": 0.781, "500 K": 0.815, "600 K": 0.837}, "notes_on_the_results": {"cautions": ["In this cell, some interpolated modes away from Γ are imaginary, and are left out."]}}, "dielectric_response": {"method": "Perturbation theory in r²SCAN+rVV10 by our DFT code, on a shifted 2×2×2 mesh, with the ions' part from the harmonic modes at Γ. One soft mode can dominate that part in a cell.", "known_error": "These weren't themselves checked against measurements. In 356 oxide cells both constants were a median 2% above those of a method in VASP, whose static constant erred by about 25% against measured oxides. That one was 1.6 to 1.8 times too high for five of nine films with much La or Zr, and only 0.4 to 0.6 of the four highest measured constants, those of Nb₂O₅, SrTa₂O₆, LaLuO₃ and a bismuth borate.", "electronic_dielectric_constant": 2.75, "static_dielectric_constant": 11.0, "mean_born_charges_e": {"Ca": 2.39, "O": -1.82, "Si": 3.07, "Y": 3.56}}, "run_times": ["r²SCAN+rVV10 relaxation, perturbation theory with a field and Allen–Feldman sums in our DFT code (102 atoms): 463 s on 16 vCPUs (AMD EPYC)."]}